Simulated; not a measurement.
{"formula": "Bi7Ta3O18", "space_group": "P1", "property": "point defect", "of": {"defect": "Sn on Bi's site", "site": ["Bi", "1a", 0.9013, 0.7033, 0.4116]}, "method": {"name": "r²SCAN supercell at one k-point, searched from several starting structures in PBEsol, corrected for its size, and set against HSE06's band edges", "program": "VASP 6.6.1, with our DFT code for the band edges and the permittivity, and pydefect 0.10.1 for the correction", "known_error": "Twenty donors' levels were 0.15 eV from measured ones on average, but the seven deeper than 0.1 eV were 0.4 off and the worst 1.4; formation energies were 0.5 eV off for Schottky and Frenkel pairs, nearly all in halides, and a like calculation of neutral oxygen vacancies was 0.8 eV off."}, "notes": ["Only the nearest neighbours are listed, so longer bonds may be left out. In such a compound of Bi and Ta, HSE06's gap may be too wide as well as too narrow, and the levels' depths err with it. The edges' error also passes into the formation energies of charged states, and of those with a shallow or localised carrier.", "The remaining notes are on the crystal's structure and ground state.", "With spin–orbit coupling a gap in r²SCAN is usually too narrow, so it needn't be nearer the real one than the gap without."], "caution": "The crystal's structure or ground state is in some doubt; see the notes after the results.", "structure": {"cell": {"a": 6.655, "b": 7.613, "c": 16.687, "alpha": 103.15, "beta": 94.23, "gamma": 90.06}, "sites": [["Bi", "1a", 0, 0, 0], ["Bi", "1a", 0.0025, 0.4811, 0.9764], ["Bi", "1a", 0.132, 0.0336, 0.5845], ["Bi", "1a", 0.1297, 0.5413, 0.6197], ["Bi", "1a", 0.2998, 0.9045, 0.7992], ["Bi", "1a", 0.3573, 0.3889, 0.7959], ["Bi", "1a", 0.4681, 0.7556, 0.016], ["Bi", "1a", 0.4751, 0.2534, 0.0173], ["Bi", "1a", 0.6162, 0.8046, 0.616], ["Bi", "1a", 0.6292, 0.2927, 0.5884], ["Bi", "1a", 0.669, 0.0984, 0.2009], ["Bi", "1a", 0.7206, 0.5939, 0.1897], ["Bi", "1a", 0.9013, 0.7033, 0.4116], ["Bi", "1a", 0.9587, 0.2159, 0.4048], ["Ta", "1a", 0.1915, 0.8427, 0.188], ["Ta", "1a", 0.1952, 0.341, 0.1902], ["Ta", "1a", 0.418, 0.4611, 0.4167], ["Ta", "1a", 0.4237, 0.9566, 0.4119], ["Ta", "1a", 0.828, 0.6462, 0.7936], ["Ta", "1a", 0.8334, 0.1417, 0.7908], ["O", "1a", 0.1228, 0.579, 0.7598], ["O", "1a", 0.1276, 0.1781, 0.7781], ["O", "1a", 0.1179, 0.505, 0.434], ["O", "1a", 0.1239, 0.9272, 0.4443], ["O", "1a", 0.1348, 0.5978, 0.2007], ["O", "1a", 0.1625, 0.3143, 0.0606], ["O", "1a", 0.1655, 0.739, 0.0616], ["O", "1a", 0.2421, 0.0777, 0.1605], ["O", "1a", 0.2882, 0.8222, 0.6656], ["O", "1a", 0.303, 0.9275, 0.2993], ["O", "1a", 0.3086, 0.9812, 0.9652], ["O", "1a", 0.3179, 0.3677, 0.2978], ["O", "1a", 0.316, 0.4717, 0.9347], ["O", "1a", 0.333, 0.3243, 0.6473], ["O", "1a", 0.3575, 0.2192, 0.4375], ["O", "1a", 0.4568, 0.9779, 0.5372], ["O", "1a", 0.4601, 0.563, 0.5369], ["O", "1a", 0.4711, 0.6983, 0.3952], ["O", "1a", 0.4912, 0.3664, 0.156], ["O", "1a", 0.4913, 0.7872, 0.1577], ["O", "1a", 0.5472, 0.1005, 0.8026], ["O", "1a", 0.553, 0.7032, 0.8035], ["O", "1a", 0.6449, 0.0378, 0.0725], ["O", "1a", 0.6947, 0.0068, 0.4012], ["O", "1a", 0.6992, 0.4034, 0.4058], ["O", "1a", 0.7378, 0.5294, 0.0644], ["O", "1a", 0.7766, 0.5397, 0.6687], ["O", "1a", 0.7744, 0.1382, 0.6723], ["O", "1a", 0.798, 0.41, 0.8208], ["O", "1a", 0.8812, 0.7813, 0.5385], ["O", "1a", 0.8872, 0.8817, 0.764], ["O", "1a", 0.9038, 0.1604, 0.912], ["O", "1a", 0.9113, 0.8939, 0.197], ["O", "1a", 0.9153, 0.2987, 0.2016], ["O", "1a", 0.9311, 0.7474, 0.9066], ["O", "1a", 0.9693, 0.2572, 0.533]], "relaxed_in": "r²SCAN", "starting_structure": "a measured one from the Crystallography Open Database"}, "values": {"host_band_gap_eV": 3.66, "stable_charges": [1, -1], "transition_levels": [{"charges": "+1/-1", "above_valence_band_eV": 1.67, "below_conduction_band_eV": 2.0}], "formation_energy_with_fermi_level_at_valence_band_top_eV": {"+1": 0.05, "0": 2.03, "-1": 3.38}, "formation_energy_with_fermi_level_in_mid_gap_eV": 1.55, "growth_for_these_energies": {"favours_the_defect": "most", "chemical_potentials_from_elements_at_0_K_eV": {"Sn": -1.42, "Bi": 0.0}, "in_equilibrium_with": ["elemental Bi", "solid Bi₄Ta₂O₁₁ from the Materials Project", "solid Bi₂Sn₂O₇ from OQMD"]}, "capture_of_a_carrier": {"charge_before": 0, "captures": "electron", "zero_phonon_line_eV": 2.31, "relaxation_energy_eV": 0.92, "mean_phonon_energy_meV": 55, "huang_rhys_factor": 16.5, "classical_barrier_to_nonradiative_capture_eV": 0.53, "emission_peak_if_radiative_eV": 1.39, "emission_width_at_300_K_eV": 0.6}}, "ground_state": {"method": "r²SCAN", "program": "our DFT code", "energy_above_hull_meV_per_atom": 3, "magnetic_order": "none"}, "notes_on_the_results": {"notes": ["Charges from +1 to −1 were calculated, in a supercell of 112 atoms whose images lie 10.1 Å apart. There, at one mean-value k-point, away from Γ, VASP relaxed nine defect structures with PBEsol, and then, with r²SCAN, the best at each charge that the defect held. A relaxation stops, often at its first step in the second functional, once it is predicted to gain under 4 meV more in the first or 8 meV in the second, and that gain is counted. One that runs out of steps may have up to 50 meV left. The size correction (after Kumagai and Oba) uses a static permittivity of 36 to 100 by axis. Of three sites it is on the one that is lowest at a charge of −1, by 0.49 and 0.52 eV in PBEsol. Its other charges were started only there, and on another site its levels may differ. Of the 14 sites that Bi has, only three were calculated.", "Aligned by the mean electrostatic potential, HSE06's valence-band top lies 0.47 eV below r²SCAN's, and its conduction-band bottom 0.21 eV above r²SCAN's, whose gap is 2.98 eV with the supercell's settings. These values leave out spin–orbit coupling, which narrows the ground state's gap by 0.33 eV. Unless it is said below, a deep level stays put while those edges move, so its depth changes by that edge's shift.", "The level (+1/−1) takes more than one electron at once (negative U), and there the charge 0 lies 0.31 eV higher.", "At a charge of −1, it has 3 O at 2.12 to 2.17 Å, where Bi had 3 O at 2.08 to 2.20 Å. At a charge of +1, it has 5 O at 1.99 to 2.12 Å, where Bi had 3 O at 2.08 to 2.20 Å, and lies 0.3 Å off the site, and 3 O atoms have moved 0.7 to 0.9 Å off their sites.", "These energies put the crystal 3 meV per atom above its competing phases of other formulas, which is within the functional's error, so it is taken as level with them, which narrows the chemical potentials' range or fixes them.", "At a charge of 0 the defect can capture an electron from the conduction-band bottom, which frees 2.31 eV. The atoms then move, by 3.7 amu^½ Å in mass-weighted distance, and give 0.92 eV to phonons, so the emission peaks at 1.39 eV. Of that relaxation, 0.24 eV is the correction for the cell's size, mostly for the ions' polarisation beyond it. The motion and its forces are only those within the cell. By the forces that set off that motion, the phonons' mean energy is 55 meV, and so the Huang–Rhys factor is 17. That makes the band 0.53 eV wide at half its height in the cold, and 0.60 eV at 300 K. The two states' parabolas cross 0.53 eV up, which is the classical barrier to capture without light. Any error in HSE06's gap passes into these energies. This capture is at the level (0/−1), 1.36 eV above the valence-band top and 2.31 eV below the conduction-band bottom. That isn't among the levels above, since the state at a charge of 0 misses being stable by 0.31 eV where it comes nearest. In that state, with one unpaired electron and 44% of the atoms' spin on one Sn, it has 3 O at 2.01 to 2.11 Å, where Bi had 3 O at 2.08 to 2.20 Å. Stiff modes rule the phonons' mean energy, so the Huang–Rhys factor is a lower bound. The electron is taken from its band's edge, though by this method it first traps itself in this crystal, by 0.36 eV, which would lower the zero-phonon line by as much. In our tests in GaN, this method's emission peaks were 0.15 to 0.9 eV too low.", "O₂ is taken as no richer than at 1000 K and 1 bar, and all else is at 0 K. With the Fermi level less than 0.28 eV below the conduction-band bottom its energy is below zero, so it would form until it had pushed the Fermi level back.", "The remaining notes are on the crystal's structure and ground state.", "The ground state's band edges weren't searched for again with spin–orbit coupling, so its gap with that may be too wide.", "Without spin–orbit coupling, a wide gap in r²SCAN of an oxide of Bi is typically within about 10% of the measured edge of absorption."]}, "run_times": {"this_property": ["Our DFT code, r²SCAN single point (56 atoms, 12 k-points): 28 s on 16 vCPUs (AMD EPYC).", "Our DFT code, HSE06 single point with band energies (56 atoms, 9 k-points, bands at 3 k-points): 6.4 min on 32 vCPUs (AMD EPYC).", "Our DFT code, r²SCAN single point with band energies (56 atoms, 32 k-points, bands at 4 k-points): 45 s on 16 vCPUs (AMD EPYC).", "Our DFT code, r²SCAN DFPT Γ-point phonons, permittivity and Born charges with their ground state (56 atoms, 12 k-points, further k-points of its own for the field's response): 12 min on 16 vCPUs (AMD EPYC).", "pydefect, finite-size charge corrections, 10 runs: 2 to 3 s each on 4 vCPUs, summing to 25 s.", "Its runs, timed or not, include those on the perfect crystal, and any on an element, but not those behind its hull of competing phases."]}}